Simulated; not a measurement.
{"formula": "ScGeSbO6", "space_group": "P4_2nm", "property": "point defect", "of": {"defect": "Ge on Sc's site"}, "method": {"name": "HSE06 supercell at one k-point, with the atoms held where r²SCAN left them after a search in PBEsol, and corrected for its size", "program": "VASP 6.6.1, with our DFT code for the band gap and the permittivities, and pydefect 0.10.1 for the correction"}, "notes": ["Charges from +1 to −1 were calculated, in a supercell of 90 atoms whose images lie 10.3 Å apart. There, at one mean-value k-point, away from Γ, VASP relaxed ten defect structures with PBEsol, and then, with r²SCAN, the best at each charge that the defect held. A relaxation stops, often at its first step in the second functional, once it is predicted to gain under 4 meV more in the first or 8 meV in the second, and that gain is counted. One that runs out of steps may have up to 50 meV left. The size correction (after Kumagai and Oba) uses a static permittivity of 12.4 to 14.9 by axis.", "Only the nearest neighbours are listed, so longer bonds may be left out.", "The remaining notes are on the crystal's structure and ground state.", "The gap in r²SCAN is typically 20 to 30% too narrow, by our tests."], "caution": "Some of these results are doubtful; see the notes after them.", "structure": {"cell": {"a": 4.631, "c": 9.16}, "sites": [["Sc", "2a", 0, 0, 0], ["Ge", "2a", 0, 0, 0.332], ["Sb", "2a", 0, 0, 0.6668], ["O", "4c", 0.184, 0.184, 0.4934], ["O", "4c", 0.1955, 0.1955, 0.1784], ["O", "4c", 0.2069, 0.2069, 0.8257]], "relaxed_in": "r²SCAN", "starting_structure": "a calculated one from the Alexandria database"}, "values": {"host_band_gap_eV": 3.79, "stable_charges": [1, 0], "further_charges_may_be_stable": true, "transition_levels": [{"charges": "+1/0", "above_valence_band_eV": null, "below_conduction_band_eV": null}]}, "ground_state": {"method": "r²SCAN", "program": "our DFT code", "energy_above_hull_meV_per_atom": 48, "magnetic_order": "none"}, "notes_on_the_results": {"notes": ["VASP then ran HSE06 on two of the defect's structures and on the perfect cell, with the atoms held. Those are the states that were stable in r²SCAN or might become so, and the hybrid hasn't tested any other charge. The valence-band top is the perfect cell's highest level, moved by r²SCAN's step from its k-point to the true top, and the gap of 3.8 eV is HSE06's by our DFT code. These values leave out spin–orbit coupling, which hardly changes the ground state's gap.", "As the Fermi level rises through the gap, the defect's charge goes from +1 to 0. (+1/0) isn't settled: at a charge of 0, the study in r²SCAN, with self-interaction taken out, traps its electron, and the hybrid binds it less than that study does, and by under 0.6 eV if at all, on a structure from that study. It isn't known whether the defect can turn negative.", "Counting from the valence-band top, the study from r²SCAN's energies, in the same gap, has (+1/0) at 3.49 eV. That study's energy at a charge of 0 isn't plain r²SCAN's, whose self-interaction tends to spread a carrier. The trapped electron's energy is taken from its orbital, as calculated in the same structure without that carrier. Not all of that study's levels are settled.", "At a charge of +1, it has 6 O at 1.93 Å, where Sc had 6 O at 2.08 Å.", "With self-interaction taken out, the study in r²SCAN traps an electron 0.30 eV from the conduction-band bottom, at a charge of 0. Methods can differ by half an eV or more on such a carrier, even on one structure.", "At a charge of −1 the extra electrons spread widely from each of the search's usual starting structures that settled in PBEsol, whose conduction band lies too low. So four distorted starting structures were relaxed again at a k-point where that band lies 0.49 eV higher. None gave a settled structure with those electrons localised in the gap. A DX centre isn't ruled out.", "These further numbers aren't settled. A state at a charge of 0 isn't counted, since a carrier is bound less than in r²SCAN with its self-interaction taken out. If it is counted, then by HSE06's own states, at +1 and 0, (+1/0) lies 0.15 eV inside the conduction band.", "No starting structure put a second electron into the first one's distortion, so a state with two may lie lower than any here, which would deepen its level or add one.", "HSE06 often makes so wide a gap too narrow, by a few tenths of an eV or, in the widest, by over 2 eV, so levels may lie further from one edge or both than is given, and one just inside the true gap may be missed.", "The remaining notes are on the crystal's structure and ground state.", "The crystal lies 48 meV per atom above another structure of this formula, one from our own calculations in space group P321."], "on_the_method": {"known_error": "This sort of defect wasn't checked systematically, but donors' levels deeper than 0.1 eV were 0.3 eV from measured ones on average, and anion vacancies' 0.5 eV."}}, "run_times": {"this_property": ["Our DFT code, r²SCAN single point (18 atoms, 75 k-points): 6 s on 4 vCPUs (AMD EPYC).", "Our DFT code, HSE06 single point (18 atoms, 75 k-points): 30 s on 16 vCPUs (AMD EPYC).", "Our DFT code, r²SCAN single point with band energies (18 atoms, 128 k-points, bands at 4 k-points): 9 s on 4 vCPUs (AMD EPYC).", "Our DFT code, r²SCAN DFPT Γ-point phonons, permittivity and Born charges with their ground state (18 atoms, 64 k-points, further k-points of its own for the field's response): 41 s on 16 vCPUs (AMD EPYC).", "pydefect, finite-size charge corrections, 18 runs: 2 to 5 s each on 4 vCPUs, summing to 43 s.", "Its runs, timed or not, include those on the perfect crystal, and the semilocal search for the defect's structures."]}}